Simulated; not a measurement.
{"formula": "Cs2ThPu3O12", "space_group": "R-3", "property": "magnetic ground state among collinear orders", "method": {"name": "r²SCAN+U (U = 1 eV on Pu)", "program": "dft", "known_error": "Our tests don't give its error for the magnetic order of a compound of Np or Pu, and it can choose the wrong order, or give one to a crystal that really has none."}, "notes": ["The moments are spins alone, and a site's is that within a sphere whose radius is about 0.4 of its atom's shortest bond.", "A label such as O2 counts that element's sites, in the structure's order.", "The values with spin–orbit coupling rest on a further run, with no atom moved and the spins started along c. All the others leave it out. A small change in an actinide's spin doesn't show that the coupling matters little.", "The moments on plutonium are the spins alone, without the orbital moment, which opposes the spin and is usually as large or larger. The real moments on plutonium, and their order, may be quite different, or they may vanish."], "caution": "Some of these results are doubtful; see the notes after them.", "values": {"magnetic_order": "ferromagnetic", "kind_of_order_is_decided_in_this_method": false, "net_moment_μB_per_formula_unit": 6.0, "magnetisation_T": 0.2, "site_moments_μB": {"Pu": 1.93, "O2": -0.11, "O1": -0.09}, "with_spin_orbit": {"sizes_of_spin_moments_μB": {"Pu": 1.8}, "net_spin_moment_μB_per_formula_unit": 5.73}, "without_it_on_the_same_k_points": {"sizes_of_spin_moments_μB": {"Pu": 1.93}, "net_spin_moment_μB_per_formula_unit": 6.0}, "list_of_orders": [{"order": "spins opposed in none of the Pu–Pu pairs at 3.99 Å, all at 6.89 Å and none at 6.91 Å", "energy_meV_per_magnetic_atom": -0.1}, {"order": "parallel spins", "energy_meV_per_magnetic_atom": 0}, {"order": "spins opposed in 1/3 of the Pu–Pu pairs at 3.99 Å, 1/6 at 6.89 Å and 2/3 at 6.91 Å", "energy_meV_per_magnetic_atom": 3.0}, {"order": "spins opposed in 1/3 of the Pu–Pu pairs at 3.99 Å, 1/3 at 6.89 Å and 2/3 at 6.91 Å", "energy_meV_per_magnetic_atom": 3.3}]}, "structure": {"cell": {"a": 7.981, "c": 19.467}, "sites": [["Cs", "6c", 0, 0, 0.3688], ["Th", "3a", 0, 0, 0], ["Pu", "9d", 0.5, 0, 0.5], ["O", "18f", 0.0577, 0.5234, 0.6009], ["O", "18f", 0.0812, 0.5667, 0.8518]], "relaxed_in": "r²SCAN+U (U = 1 eV on Pu)", "starting_structure": "a calculated one from the Alexandria database"}, "ground_state": {"method": "r²SCAN+U", "program": "dft", "energy_above_hull_meV_per_atom": 107}, "notes_on_the_results": {"notes": ["By their coarse meshes of k-points, the list's energies can be several meV off.", "The crystal's relaxation began in space group R-3m with 18 atoms in the primitive cell, and didn't keep that symmetry.", "The magnetic order is undecided, since the lowest states are too close to rank with confidence. One of them has opposed spins and no net moment, and the values are for another. The pairs that O bridges at over 140° are Pu–O–Pu at 3.99 Å (141°).", "No state is clearly lower than this one, of those found from nine collinear starts. The list's distances and energies, per Pu, are from rougher runs with fewer k-points, on the structure relaxed from parallel spins. With the full k-points, and relaxed only where that promised a gain, the best other state lies 0.1 meV per Pu lower. That is so slight that parallel spins are shown by convention. In the rougher runs, an opposed order at −0.1 meV per Pu has a gap in r²SCAN+U that is 0.05 eV wider than parallel spins'. The list leaves out further states, from +5.9 up.", "The electrons with a U may settle in several states, and this is the lowest that a search found in this cell. The orbitals with a U have less symmetry than the starting structure, and the atoms were free to follow. An order of f orbitals can distort a crystal far more here than it really does."]}}